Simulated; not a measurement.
{"formula": "BaYAgS3", "space_group": "Cmcm", "property": "elastic stiffness", "method": {"name": "r²SCAN, from the stresses under strains of about 1% with the atoms relaxed, at 0 K", "program": "dft", "known_error": "In our tests of r²SCAN on semiconductors and insulators without moments, the bulk modulus was typically 6% from the measured one (167 crystals), and the shear modulus 4%, mostly too high (57)."}, "notes": ["The constants are the independent ones, in Voigt's notation, with x along a and y in the plane of a and b.", "The first three moduli are a polycrystal's, as Hill's means of Reuss's and Voigt's bounds, and they give the sound speeds and the Debye temperature. The hydrostatic bulk modulus is a single crystal's, in the limit of zero pressure. The minimum conductivity is Cahill's estimate of what vibrations alone would carry in the same solid fully disordered, at high temperature, and isn't the crystal's.", "An elastically stable crystal can still have unstable vibrations.", "The remaining notes are on the crystal's structure and ground state.", "r²SCAN puts Cu's and Ag's filled d levels too high, so such a compound's gap is typically 0.6 to 1.1 eV too narrow, and can close."], "values": {"bulk_modulus_GPa": 54.8, "shear_modulus_GPa": 28.5, "young_modulus_GPa": 72.9, "poisson_ratio": 0.28, "elastically_stable": true, "elastic_constants_GPa": {"C11": 114, "C12": 36.6, "C13": 28.2, "C22": 84.1, "C23": 30.1, "C33": 108, "C44": 14.4, "C55": 30.0, "C66": 37.9}, "density_g_per_cm3": 4.87, "hydrostatic_bulk_modulus_GPa": 54.4, "bulk_modulus_bounds_GPa": [54.4, 55.1], "shear_modulus_bounds_GPa": [26.5, 30.5], "universal_anisotropy_index": 0.77, "bulk_over_shear_modulus": 1.92, "young_moduli_along_x_y_z_GPa": [95.8, 68.0, 94.8], "linear_compressibilities_along_x_y_z_per_TPa": [4.85, 7.68, 5.86], "longitudinal_sound_speed_km_per_s": 4.37, "transverse_sound_speed_km_per_s": 2.42, "mean_sound_speed_km_per_s": 2.7, "debye_temperature_K": 277, "minimum_lattice_thermal_conductivity_W_per_m_K": 0.61}, "structure": {"cell": {"a": 4.131, "b": 13.728, "c": 10.35}, "sites": [["Ag", "4c", 0, 0.4682, 0.25], ["Ba", "4c", 0, 0.7462, 0.25], ["Y", "4a", 0, 0, 0], ["S", "4c", 0, 0.076, 0.25], ["S", "8f", 0, 0.3666, 0.05]], "relaxed_in": "r²SCAN", "starting_structure": "a calculated one from the Alexandria database"}, "ground_state": {"method": "r²SCAN", "program": "dft", "energy_above_hull_meV_per_atom": 0, "magnetic_order": "none"}, "run_times": {"this_property": ["r²SCAN relaxation in a fixed cell for the elastic constants, 7 runs (12 atoms, 80 k-points): from 10 s (2 steps) to 28 s (4 steps) on 16 vCPUs, summing to 1.9 min."]}}